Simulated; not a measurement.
{"formula": "Ca2BiVO6", "space_group": "Cmc2_1", "property": "point defect", "of": {"defect": "Ca on Bi's site"}, "method": {"name": "r²SCAN supercell at one k-point, searched from several starting structures in PBEsol, relaxed in VASP, given its energies by single points in our DFT code, corrected for its size, and set against HSE06's band edges", "program": "VASP 6.6.1 for the supercells' structures, with our DFT code for their energies, our DFT code for the band edges and the permittivity, and pydefect 0.10.1 for the correction", "known_error": "This sort of defect wasn't checked systematically, but donors' levels deeper than 0.1 eV were 0.4 eV from measured ones on average, and anion vacancies' 0.6 eV, and localised holes were up to 0.8 eV too deep; formation energies were 0.5 eV off for Schottky and Frenkel pairs, nearly all in halides, and a like calculation of neutral oxygen vacancies was 0.8 eV off. All those tests but the oxygen vacancies' had VASP's energies for the supercells, and not our DFT code's. The cells weren't relaxed again in our DFT code, which would usually change the energies only slightly."}, "notes": ["Charges from +3 to −1 were calculated, in a supercell of 80 atoms whose images lie 10.5 Å apart. There, at one mean-value k-point, away from Γ, VASP relaxed 14 defect structures with PBEsol, and then, with r²SCAN, the best at each charge that the defect held. A relaxation stops, often at its first step in the second functional, once it is predicted to gain under 4 meV more in the first or 8 meV in the second, and that gain is counted. One that runs out of steps may have up to 50 meV left. The size correction (after Kumagai and Oba) uses a static permittivity of 9.9 to 15.7 by axis.", "Its structure at a charge of +1 isn't described here, and may differ by bonds that are broken or made. Only the nearest neighbours are listed, so longer bonds may be left out. In such a compound of Bi and V, HSE06's gap may be too wide as well as too narrow, and the levels' depths err with it. The edges' error also passes into the formation energies of charged states, and of those with a shallow or localised carrier."], "caution": "Some of these results are doubtful; see the notes after them.", "values": {"host_band_gap_eV": 4.2, "stable_charges": null, "transition_levels": [{"charges": "+2/+1", "above_valence_band_eV": null, "below_conduction_band_eV": null}, {"charges": "+1/0", "above_valence_band_eV": null, "below_conduction_band_eV": null}, {"charges": "0/-1", "above_valence_band_eV": 1.06, "below_conduction_band_eV": 3.15, "kind": "hole localised at the defect"}], "formation_energy_with_fermi_level_at_valence_band_top_eV": {"+2": null, "+1": null, "0": 0.85, "-1": 1.91}, "formation_energy_with_fermi_level_in_mid_gap_eV": -0.19, "growth_for_these_energies": {"favours_the_defect": "most", "chemical_potentials_from_elements_at_0_K_eV": {"Ca": -5.34, "Bi": -2.1}, "in_equilibrium_with": ["O₂ gas at 1000 K and 1 bar", "solid Ca₁₀V₆O₂₅ from the Materials Project", "solid CaO from the Materials Project"]}, "opposite_growth": {"chemical_potentials_from_elements_at_0_K_eV": {"Ca": -4.71, "Bi": 0.0}, "in_equilibrium_with": ["elemental Bi", "solid CaBiVO₅ from the Materials Project", "solid Bi₂O₃ from the Materials Project"], "adds_to_formation_energy_eV": 1.47}, "unpaired_electrons": {"+2": null, "+1": null, "0": 1, "-1": 0}}, "structure": {"cell": {"a": 8.877, "b": 11.937, "c": 5.545}, "sites": [["Ca", "8b", 0.1965, 0.1064, 0], ["Bi", "4a", 0, 0.4099, 0.0139], ["V", "4a", 0, 0.1836, 0.4523], ["O", "4a", 0, 0.0534, 0.3216], ["O", "4a", 0, 0.1825, 0.7621], ["O", "8b", 0.1525, 0.496, 0.7532], ["O", "8b", 0.1559, 0.2475, 0.3343]], "relaxed_in": "r²SCAN", "starting_structure": "a calculated one from the Materials Project"}, "ground_state": {"method": "r²SCAN", "program": "our DFT code", "energy_above_hull_meV_per_atom": 0, "magnetic_order": "none"}, "notes_on_the_results": {"notes": ["Aligned by the mean electrostatic potential, HSE06's valence-band top lies 0.43 eV below r²SCAN's, and its conduction-band bottom 0.55 eV above r²SCAN's, whose gap is 3.22 eV with the supercell's settings. These values leave out spin–orbit coupling, which hardly changes the ground state's gap. Unless it is said below, a deep level stays put while those edges move, so its depth changes by that edge's shift.", "The formation energies and levels are from single points in our DFT code with r²SCAN, at the same k-point, on the structures that VASP relaxed: the perfect cell's and the defect's at charges of +2, +1, 0 and −1, and also as the trapped hole distorts it. The elements' energies are our DFT code's too, as the chemical potentials are. The structures, the spins, the orbitals that decide which states count and the relaxation that follows a capture are VASP's. So are r²SCAN's own gap and band edges above, and the energy by which the perfect crystal traps a carrier, which therefore compares only roughly with the energies here.", "At the level (0/−1) the hole is localised on and around one Bi (one with 4 O neighbours). Its energy is taken from the orbital that it empties, in the distorted cell with that orbital filled, since r²SCAN would spread it out, and moves with the valence-band top from r²SCAN to HSE06. In our tests holes that spread this far over their neighbours came out 0.2 to 0.3 eV too deep in a cell of the usual size.", "At a charge of −1, it has 7 O at 2.31 to 2.78 Å, where Bi had 5 O at 2.20 to 2.97 Å. At a charge of +2, with one unpaired electron and 74% of the atoms' spin on two O, it has 7 O at 2.33 to 2.61 Å, where Bi had 4 O at 2.20 to 2.23 Å, and lies 0.6 Å off the site, and two O have formed a bond of 1.38 Å. At a charge of 0 the defect has the localised hole. 28% of its orbital is on one Bi, with 52% in all on four O nearby. The Bi's 4 bonds to O, of 2.16 to 2.26 Å, shorten by between 0.05 and 0.08 Å.", "The following capture's numbers are only for information, and aren't settled, since the carrier is loosely trapped, and in GaN such a one's emission came out 0.8 eV too low. At a charge of 0 the defect can capture an electron from the conduction-band bottom, which frees 3.15 eV. The atoms then move, by 2.3 amu^½ Å in mass-weighted distance, and give 0.66 eV to phonons, so the emission peaks at 2.49 eV. Of that relaxation, 0.27 eV is the correction for the cell's size, mostly for the ions' polarisation beyond it. The motion and its forces are only those within the cell. By the forces that set off that motion, the phonons' mean energy is 60 meV, and so the Huang–Rhys factor is 11. That makes the band 0.47 eV wide at half its height in the cold, and 0.52 eV at 300 K. The two states' parabolas cross 2.4 eV up, which is the classical barrier to capture without light. Any error in HSE06's gap passes into these energies.", "The closed shell at a charge of +1 came out unstable beside a stable open one, from whose structure it wasn't started. So a lower form or spin of it may have been missed, and its energy and levels aren't settled. By this method a hole also traps itself in the perfect crystal, by 0.37 eV, so no more than the rest of its depth binds it to the defect.", "O₂ is taken as no richer than at 1000 K and 1 bar, and all else is at 0 K. With the Fermi level less than 2.30 eV below the conduction-band bottom its energy is below zero, so it would form until it had pushed the Fermi level back.", "With two or more holes, this defect may have a lower structure than the search found, since two O atoms can then bond, and not every pair was tried. So the values that this is likeliest to change aren't given, and the others are for the structures that were found.", "The remaining notes are on the crystal's structure and ground state.", "Without spin–orbit coupling, a wide gap in r²SCAN of an oxide of Bi is typically within about 10% of the measured edge of absorption."]}, "run_times": {"this_property": ["Our DFT code, r²SCAN single point, 7 runs: from 10 s (20 atoms, 36 k-points) to 2.3 min (80 atoms, 1 k-point, spin-polarised, charged cell) on 4 vCPUs, summing to 8.9 min.", "Our DFT code, HSE06 single point with band energies (20 atoms, 36 k-points, bands at 4 k-points): 1.8 min on 16 vCPUs (AMD EPYC).", "Our DFT code, r²SCAN single point with band energies, 2 runs (20 atoms, 64 k-points): 21 s (bands at 4 k-points) and 58 s (bands at 14 k-points) on 4 vCPUs (Intel Xeon).", "Our DFT code, r²SCAN DFPT Γ-point phonons, permittivity and Born charges with their ground state (20 atoms, 36 k-points, further k-points of its own for the field's response): 6 s on one H100 GPU.", "pydefect, finite-size charge corrections, 22 runs: 2 to 4 s each on 4 vCPUs (AMD EPYC), summing to 55 s.", "Its runs, timed or not, include those on the perfect crystal, and any on an element, but not those behind its hull of competing phases."]}}